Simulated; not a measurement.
{"formula": "HgCdS2", "space_group": "Pmn2_1", "property": "point defect", "of": {"defect": "Hg on Cd's site"}, "method": {"name": "HSE06 supercell at one k-point, with the atoms held where r²SCAN+rVV10 left them after a search in PBEsol, and corrected for its size", "program": "VASP 6.6.1, with our DFT code for the band gap and the permittivities, and pydefect 0.10.1 for the correction", "known_error": "This sort of defect wasn't checked systematically, but donors' levels deeper than 0.1 eV were 0.3 eV from measured ones on average, and anion vacancies' 0.5 eV."}, "notes": ["Charges from +2 to −2 were calculated, in a supercell of 48 atoms whose images lie 9.9 Å apart. There, at one mean-value k-point, away from Γ, VASP relaxed 15 defect structures with PBEsol, and then, with r²SCAN+rVV10, the best at each charge that the defect held. A relaxation stops, often at its first step in the second functional, once it is predicted to gain under 4 meV more in the first or 8 meV in the second, and that gain is counted. One that runs out of steps may have up to 50 meV left. The size correction (after Kumagai and Oba) uses a static permittivity of 12.4 to 14.1 by axis.", "An electron that might trap itself beside it wasn't sought. This Hg has no valence electron left to give once the defect's charge is 0, so at +2 the further holes are on the host's atoms, some of which may have formed a new bond. Only the nearest neighbours are listed, so longer bonds may be left out.", "The remaining notes are on the crystal's structure and ground state.", "Without spin–orbit coupling, a narrow gap in r²SCAN+rVV10 of a compound of Sb, Te, Hg or Tl can be too wide as well as too narrow."], "caution": "Some of these results are doubtful; see the notes after them.", "structure": {"cell": {"a": 4.162, "b": 7.18, "c": 6.78}, "sites": [["Hg", "2a", 0, 0.0849, 0], ["Cd", "2a", 0, 0.4174, 0.4981], ["S", "2a", 0, 0.0846, 0.6222], ["S", "2a", 0, 0.4207, 0.1242]], "relaxed_in": "r²SCAN+rVV10", "starting_structure": "a calculated one from the Alexandria database"}, "values": {"host_band_gap_eV": 1.24, "stable_charges": [2, 0], "transition_levels": [{"charges": "+2/0", "above_valence_band_eV": 0.01, "below_conduction_band_eV": 1.23}]}, "ground_state": {"method": "r²SCAN+rVV10", "program": "our DFT code", "energy_above_hull_meV_per_atom": 25, "magnetic_order": "none"}, "notes_on_the_results": {"notes": ["VASP then ran HSE06 on two of the defect's structures and on the perfect cell, with the atoms held. Those are the states that were stable in r²SCAN or might become so, and the hybrid hasn't tested any other charge. The valence-band top is the perfect cell's highest level, moved by r²SCAN's step from its k-point to the true top, and the gap of 1.2 eV is HSE06's by our DFT code. These values leave out spin–orbit coupling, which narrows the ground state's gap by 0.02 eV.", "As the Fermi level rises through the gap, the defect's charge goes from +2 to 0. (+2/0) lies 0.01 eV above the valence-band top and 1.23 eV below the conduction-band bottom. It takes more than one electron at once (negative U), and there the charge +1 lies at most 0.01 eV higher (as 0 with a free hole). No negative state was found to be stable in the gap.", "Counting from the valence-band top, the study from r²SCAN+rVV10's energies, in the same gap, has no level in the gap.", "At a charge of 0, it has 4 S at 2.55 Å, where Cd had 4 S at 2.53 Å. At a charge of +2, it has 4 S at 2.37 to 2.89 Å, where Cd had 4 S at 2.53 Å, and lies 1.0 Å off the site, and 2 S atoms have moved 1.0 to 1.1 Å off their sites.", "That near the valence-band top, and at so high a charge, (+2/0) may not lie in the gap at all, given the error of the correction for the cell's size."]}, "run_times": {"this_property": ["Our DFT code, r²SCAN single point, 2 runs (8 atoms): 9 s (54 k-points) and 19 s (180 k-points) on 4 vCPUs (AMD EPYC).", "Our DFT code, r²SCAN single point with band energies (8 atoms, 128 k-points, bands at 142 k-points): 17 s on 16 vCPUs (AMD EPYC).", "Our DFT code, r²SCAN single point with band energies, 2 runs (8 atoms, bands at 4 k-points): 15 s (108 k-points) and 17 s (128 k-points) on 4 vCPUs (AMD EPYC).", "Our DFT code, HSE06 single point (8 atoms, 108 k-points): 58 s on 16 vCPUs (AMD EPYC).", "Our DFT code, r²SCAN DFPT Γ-point phonons, permittivity and Born charges with their ground state (8 atoms, 180 k-points, further k-points of its own for the field's response): 65 s on 16 vCPUs (AMD EPYC).", "pydefect, finite-size charge corrections, 15 runs: 2 s each on 4 vCPUs (AMD EPYC), summing to 30 s.", "Its runs, timed or not, include those on the perfect crystal, and the semilocal search for the defect's structures."]}}